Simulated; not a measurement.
{"formula": "La2InSn2", "space_group": "P4/mbm", "property": "optical response and colour of a metal", "method": {"name": "r²SCAN", "program": "dft", "known_error": "In our tests on 21 metals, its reflectance near 633 nm missed the measured one by 4 percentage points in the median, but by 19 to 28 in copper, TiN and AuAl₂, and in an earlier test by 38 in VN."}, "notes": ["The spectrum is that of independent particles, without local fields or spin–orbit coupling. The free electrons' damping isn't calculated, but taken as 0.1 eV. The transitions between bands are smeared by 0.1 eV, and their lifetimes, which would smooth peaks and dips, are left out.", "A reflectance is a flat surface's at normal incidence, and the colour is that of its mirror reflection in daylight. They and ε are means over polarisations. The film is free-standing and has that mean ε, and the sunlight is AM1.5G. The sphere is far smaller than the wavelength, and a value for a range is a mean over photon energy.", "r²SCAN misplaces the f levels of La, so the transitions from or to them are unreliable.", "The lowest plasmon is taken as the first energy at which ε₁ rises through zero with an ε₂ under 2, or under 5 if that zero is sharp. The strongest peak of energy loss can lie far higher. Over 8 eV ε₁ often grazes zero, so the plasmon can be many eV wide, and another zero could have counted. Its energy hasn't been tested against measurement."], "caution": "The crystal's structure or ground state is in some doubt; see the notes after the results.", "values": {"unscreened_plasma_energy_of_free_electrons_eV": 3.0, "least_unscreened_plasma_energy_over_polarisations_eV": 2.8, "polarisation_of_plasmon_and_onset": "along c", "lowest_plasmon_eV": 12.67, "interband_onset_eV": null, "reflectance_percent": {"450 nm": 52, "550 nm": 52, "633 nm": 53, "650 nm": 53}, "permittivity_at_633_nm": {"ε1": 1.8, "ε2": 23}, "interband_ε2": {"0.5 eV": 34, "0.75 eV": 31, "1 eV": 28, "1.25 eV": 35, "1.5 eV": 26, "2 eV": 23, "3 eV": 14, "5 eV": 7.6}, "colour_CIELAB": {"L*": 78, "a*": 1, "b*": 0, "C*": 1}, "sunlight_absorbed_by_an_opaque_piece_percent": 45, "daylight_through_a_10_nm_film_percent": 22, "width_of_hyperbolic_range_eV": 0.0, "absorption_of_a_small_sphere_in_water_um2_per_um3": {"400 to 700 nm": 14, "700 to 1350 nm": 5.0}, "mean_interband_ε2_from_800_to_2500_nm": 31}, "structure": {"cell": {"a": 8.044, "c": 4.719}, "sites": [["La", "4g", 0.1769, 0.6769, 0], ["In", "2b", 0, 0, 0.5], ["Sn", "4h", 0.3729, 0.8729, 0.5]], "relaxed_in": "r²SCAN", "starting_structure": "a calculated one from the Alexandria database"}, "ground_state": {"method": "r²SCAN", "program": "dft", "energy_above_hull_meV_per_atom": 51, "magnetic_order": "none"}, "notes_on_the_results": {"notes": ["The free electrons' plasma energy is 3.00 eV (2.8 across c and 3.4 along c). The plasmon is given for light polarised along c, where the crystal conducts best. That polarisation's ε₁ first rises through zero at 0.84 eV, but with an ε₂ of 26 that is too damped to count as a plasmon. The lowest zero that is sharp, or has little loss, is the plasmon at 12.67 eV.", "Up to 8 eV, the mean ε₂ of the transitions between bands has a local peak of 35 at 1.2 eV. For light polarised along c, the ε₂ of the transitions between bands is already over 1 at 0.3 eV, the lowest energy that is looked at, so no onset is given. A clear window, in which it stays under 1 just above the plasmon, is looked for only where the plasmon lies under 5 eV.", "At 633 nm, by axis, ε is 2.5 + 29i across c and 0.51 + 12i along c. Depending on the polarisation, it reflects 58% across c and 44% along c, a contrast of 14 points.", "The absorption of a small sphere of it in water has no strong, clear peak between 0.5 and 5 eV, but rises to 73 μm² per μm³ by 5 eV. The sphere's plasmon needs ε₁ near −3.5 and a small ε₂.", "From 2.05 eV to 3.51 eV, ε₁ is negative for one polarisation and positive for another, and that is the widest of several such stretches. But to count as hyperbolic it has to be larger in size than ε₂ in both, and no such range is 0.05 eV wide. Within that stretch it comes nearest at 2.86 eV, where ε is −5.9 + 16i across c and 4.7 + 13i along c.", "The remaining notes are on the crystal's structure and ground state.", "Learned potentials relaxed some other structures of this formula and put them higher, and DFT didn't calculate them, so one may still be lower."]}, "run_times": {"this_property": ["r²SCAN single point with independent-particle optics (10 atoms, 192 k-points, 96-point k-mesh for the optics, 196 bands, k·p interpolation between the k-points): 3.0 min on 4 vCPUs (AMD EPYC)."]}}